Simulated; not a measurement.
{"formula": "Sr2MgBiSb", "space_group": "Cmc2_1", "property": "relaxed structure and formation energy", "method": {"name": "r²SCAN+rVV10", "program": "our DFT code", "known_error": "On compounds with a large volume per atom in our tests, it missed measured formation enthalpies by 0.06 eV per atom and volumes by 1.7% on average. Its competing phases and elements may have used one too. Put on one zero, their energies agreed within 0.13 meV per atom in nine of ten, but about one magnetic run in fifty ended in another state."}, "notes": ["A learned potential took the relaxation's first steps, and DFT finished it. No distortion of lower symmetry was looked for, except any that an order of spins or orbitals brings, so the crystal may be unstable against one.", "The values with spin–orbit coupling rest on a further run, with no atom moved. All the others leave it out. In our tests on six compounds, our DFT code and VASP differed by 0.01 eV per atom on average in the coupling's effect on the formation energy.", "The hull is built from a list of measured and predicted phases of these elements, in the same method. Most of those were relaxed by a learned potential and then loosely by DFT, which in a few left the potential's cell as it was.", "Without spin–orbit coupling, which lowers free atoms of Tl, Pb, Bi and Po, the cohesive energy is too high.", "A label such as Sr1 counts that element's sites, in the structure's order.", "Without spin–orbit coupling, the gap in r²SCAN+rVV10 of a compound of Pb, Bi or Po can be far wider than the real one, as it is in PbTe and Bi₂Te₃.", "With spin–orbit coupling a gap in r²SCAN+rVV10 is usually too narrow, so it needn't be nearer the real one than the gap without."], "values": {"formation_energy_eV_per_atom": -1.046, "energy_above_hull_meV_per_atom": 0, "cohesive_energy_eV_per_atom": 3.26, "band_gap_eV": 1.01, "gap_is_direct": false, "least_direct_gap_eV": 1.28, "density_g_per_cm3": 5.14, "volume_Å3_per_atom": 34.29, "magnetic_order": "none", "formation_energy_with_spin_orbit_eV_per_atom": -1.034, "band_gap_with_spin_orbit_eV": 0.67, "least_direct_gap_with_spin_orbit_eV": 0.95, "dimensions_of_bonding": 3, "is_polar": true, "nearest_neighbours_Å": {"Mg–Bi": 2.89, "Mg–Sb": 2.95, "Sr–Bi": 3.31}, "neighbours": {"Sr1": "1 Bi at 3.31 Å, 4 Sb (2 at 3.35 and 2 at 3.37 Å), 4 Mg (2 at 3.48 and 2 at 3.83 Å) and 3 Sr (1 at 3.99 and 2 at 4.04 Å)", "Sr2": "3 Bi (2 at 3.38 and 1 at 3.45 Å), 2 Sb at 3.46 Å, 1 Mg at 3.93 Å and 1 Sr at 3.99 Å", "Mg": "2 Bi at 2.89 Å, 2 Sb at 2.95 and 3.04 Å and 5 Sr (2 at 3.48, 2 at 3.83 and 1 at 3.93 Å)", "Bi": "2 Mg at 2.89 Å (113° apart) and 4 Sr (1 at 3.31, 2 at 3.38 and 1 at 3.45 Å) [1 more Sr at 4.11 Å]", "Sb": "2 Mg at 2.95 and 3.04 Å (121° apart) and 6 Sr (2 at 3.35, 2 at 3.37 and 2 at 3.46 Å)"}, "lowest_mixture_of_other_formulas": [{"formula": "Sr2MgBi2", "space_group": "Cmc2_1", "share_of_atoms": 0.5, "formation_energy_eV_per_atom": -0.969, "structure_is_from": "OQMD"}, {"formula": "Sr2MgSb2", "space_group": "Cmc2_1", "share_of_atoms": 0.5, "formation_energy_eV_per_atom": -1.123, "structure_is_from": "OQMD"}], "energy_above_that_mixture_meV_per_atom": 0}, "structure": {"cell": {"a": 4.822, "b": 18.128, "c": 7.845}, "sites": [["Sr", "4a", 0, 0.0262, 0], ["Sr", "4a", 0, 0.1993, 0.3149], ["Mg", "4a", 0, 0.4051, 0.1557], ["Bi", "4a", 0, 0.173, 0.7501], ["Sb", "4a", 0, 0.4371, 0.7875]], "relaxed_in": "r²SCAN+rVV10", "before_relaxation": {"source": "a calculated one from the Open Quantum Materials Database", "space_group": "Cmc2_1", "cell": {"a": 4.825, "b": 18.172, "c": 7.938}, "sites": [["Sr", "4a", 0, 0.0265, 0], ["Sr", "4a", 0, 0.1991, 0.3212], ["Mg", "4a", 0, 0.4062, 0.1553], ["Bi", "4a", 0, 0.1736, 0.7504], ["Sb", "4a", 0, 0.4366, 0.7881]]}}, "notes_on_the_results": {"notes": ["The formation energy is relative to fcc Sr (ferromagnetic in r²SCAN+rVV10, unlike the real metal; the moments lower it by about 8 meV per atom), hcp Mg, rhombohedral Bi and rhombohedral Sb.", "Another structure of this formula, one from OQMD in space group Cmc2_1 too, lies 2 meV per atom above the crystal, which counts as a tie, and has nearly the same volume.", "No moments survive from a start with parallel spins.", "The band gap is indirect, from Γ to the zone-boundary point k = (0, 1, 0). The least direct gap lies at Γ. Here k is in the reciprocal axes of the conventional cell."]}, "run_times": {"relaxation_and_ground_state": ["The learned potential PET-MAD, first guess at the structure, which DFT may not use (10 atoms): 15 s on 4 vCPUs (AMD EPYC).", "Our DFT code, r²SCAN+rVV10 single point, 3 runs (10 atoms): from 10 s (24 k-points) to 27 s (144 k-points) on 4 vCPUs (AMD EPYC), summing to 63 s.", "Our DFT code, r²SCAN+rVV10 relaxation (10 atoms, 36 k-points, 5 steps): 25 s on 4 vCPUs (AMD EPYC).", "Our DFT code, r²SCAN+rVV10 single point with band energies (10 atoms, 36 k-points, bands at 62 k-points): 13 s on 16 vCPUs (AMD EPYC).", "Our DFT code, r²SCAN+rVV10 single point with band energies (10 atoms, 36 k-points, bands at 17 k-points): 19 s on 4 vCPUs (AMD EPYC).", "Our DFT code, r²SCAN+rVV10+SOC single point with band energies, 2 runs (10 atoms, 24 k-points): 21 s (with a search for the band edges over many further k-points) and 26 s (bands at 11 k-points) on 16 vCPUs (AMD EPYC).", "Together these used 24 vCPU-minutes."]}}